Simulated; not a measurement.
{"formula": "MgTiIr2", "space_group": "Fm-3m", "property": "Mössbauer parameters", "of": {"nucleus": "193Ir"}, "method": {"name": "r²SCAN", "program": "dft", "known_error": "In our tests its isomer shifts missed 7 measured ones by 0.12 mm/s on average, of a range of 2.5, but none was in an alloy."}, "notes": ["The parameters are for atoms at rest. They are calculated with harder PAW data than usual. Velocities are for the γ ray of 73 keV.", "The isomer shift is against Ir metal, from the density at the nucleus by a straight line that is fitted to the measured shifts of 7 sites. So few sites make the known error itself unsure, and five of them are complex ions, which we calculated in salts of our own choice.", "The line was fitted to shifts from −2.26 to +0.26 mm/s, so one outside that range may be further off.", "The values leave out spin–orbit coupling.", "The remaining notes are on the crystal's structure and ground state.", "In an intermetallic compound, boride, carbide or silicide of a transition metal, the gap in r²SCAN can be too wide as well as too narrow.", "With spin–orbit coupling a gap in r²SCAN is usually too narrow, so it needn't be nearer the real one than the gap without."], "structure": {"cell": {"a": 6.153}, "sites": [["Mg", "4a", 0, 0, 0], ["Ti", "4b", 0.5, 0.5, 0.5], ["Ir", "8c", 0.25, 0.25, 0.25]], "relaxed_in": "r²SCAN", "starting_structure": "a calculated one from the Open Quantum Materials Database"}, "values": {"sites": {"Ir": {"isomer_shift_mm_per_s": 0.57, "quadrupole_splitting_mm_per_s": 0}}}, "ground_state": {"method": "r²SCAN", "program": "dft", "energy_above_hull_meV_per_atom": 0, "magnetic_order": "none"}, "notes_on_the_results": {"notes": ["By Löwdin's projections, Ir's d orbitals hold 8.21 electrons. These counts move charge from anions to cations, so they compare only between sites with like neighbours, and to about 0.03 electron."]}, "run_times": {"this_property": ["r²SCAN single point with electric field gradients (4 atoms, 9×9×9 k-mesh, 800 eV cutoff): 5 s on 4 vCPUs (AMD EPYC).", "r²SCAN single point (4 atoms, 9×9×9 k-mesh): 4 s on 4 vCPUs (AMD EPYC).", "Together these used 36 vCPU-seconds."]}}